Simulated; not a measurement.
{"formula": "MgAu8Al2", "space_group": "P-1", "property": "Bader charges", "method": {"name": "r²SCAN, with Bader's analysis of the density", "program": "our DFT code", "known_error": "In our tests on over 100 crystals, our DFT code's and VASP's mean charges of an element differed by 0.01 e in the median, and by about 0.3 e at most, in perchlorates, where our DFT code's match a calculation with all the electrons."}, "notes": ["Sites are numbered by element in the order of the structure's list, and are given only where an element's atoms differ by 0.05 e or more.", "A Bader charge is not an oxidation state: in a salt it's usually smaller, and in an alloy it also counts how the atoms share the space.", "Our own script averages the atoms' charges, and gives any maximum of the density on a bond between two like atoms of a non-metal or metalloid to those atoms.", "Electrons between the atoms, as in an electride, count as an atom's unless the density has a maximum there.", "The values leave out spin–orbit coupling."], "values": {"mean_charges_e": {"Mg": 1.65, "Au": -0.71, "Al": 2.02}, "charges_of_unlike_sites_e": {"Au1": -0.75, "Au2": -0.82, "Au3": -0.8, "Au4": -0.48}, "mean_basin_volumes_Å3": {"Mg": 5.9, "Au": 21.7, "Al": 6.0}}, "structure": {"cell": {"a": 4.857, "b": 6.026, "c": 7.439, "alpha": 108.55, "beta": 105.72, "gamma": 99}, "sites": [["Mg", "1a", 0, 0, 0], ["Au", "2i", 0.184, 0.9653, 0.3805], ["Au", "2i", 0.2157, 0.452, 0.3424], ["Au", "2i", 0.299, 0.6464, 0.0444], ["Au", "2i", 0.3687, 0.8559, 0.7594], ["Al", "2i", 0.2641, 0.3761, 0.6823]], "relaxed_in": "r²SCAN", "starting_structure": "a calculated one from the Alexandria database"}, "ground_state": {"method": "r²SCAN", "program": "our DFT code", "energy_above_hull_meV_per_atom": 12, "magnetic_order": "none"}, "run_times": {"this_property": ["Our DFT code, r²SCAN single point with Bader charges (11 atoms, 539 k-points): 20 s on 16 vCPUs (AMD EPYC)."]}}